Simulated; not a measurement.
{"property": "migration barrier of a dopant or an impurity", "host": "SiO2", "host_structure": "α-quartz", "guest": "Al", "defect": "interstitial Al", "charge": 1, "unpaired_electrons": 0, "choice_of_charge": "A rough first look in r²SCAN tried the charges +3 and +1. This one was taken as the lowest of those over part of the gap. It needn't be the stable one at a given Fermi level.", "definition": "The highest point of the lowest path that was found on which the guest can travel without end in at least one direction, counted from the defect's lowest form (a form is a relaxed local minimum), at a fixed charge and spin. As for diffusion in equilibrium, the path needn't pass through that form, though a guest that starts there has to get out of it first. The guest may take a host atom's site while that atom stays beside it (within 3.3 Å for the lowest form, unless the path has a lower one, and about 4.7 Å on the way, or 0.3 Å more in the larger cell). It leaves out the energy to form the defect, and any trapping at others.", "method": "Plane-wave PAW DFT in our DFT code, on the host's r²SCAN lattice, with the supercell fixed and all atoms free. Forms were relaxed from many starts and joined by climbing-image elastic bands, in r²SCAN at 420 eV, in 72 sites with one mean-value k-point. The search then went on from its low forms and hops in 243 sites with the Γ point. In all it took 230 relaxations and 206 bands in r²SCAN. r²SCAN's barrier is from single points on the deciding structures, at 520 eV with one mean-value k-point. HSE06's adds to each of those the change from r²SCAN to HSE06 in the 72-site cell, where both relaxed the forms and the bands. HSE06 had no search of its own. The barrier has no spin polarisation. Single points at 420 eV, with the searches' k-points, then tested the lowest form and the highest saddle against r²SCAN's triplet and, if that lay under 2.5 eV above, against a start with opposite spins. Warnings about magnetism can come from those. A charged cell has a uniform background, and no correction, which would nearly cancel in a barrier. There is no zero-point, thermal, spin–orbit or added dispersion term.", "known_errors": "Against measured barriers of interstitials, r²SCAN missed 13 in covalent semiconductors, mostly silicon, by 0.11 eV on average (at worst 0.75 too low); 5 of H, Li and He in TiO₂, SnO₂ and In₂O₃ by 0.42 eV on average (at worst 1.15 too low); and 10 loosely measured ones, most in nitrides, by 0.43 eV on average (at worst 1.15 too low). HSE06 did about as well. None was of a halogen or in HfO₂, ZrO₂ or Al₂O₃, and a measured barrier can include trapping or be along a harder direction. The search can miss a lower form or path. A second one, with other random starts and twice the effort, moved 3 of 97 barriers by over 0.1 eV. VASP, on the same structures, came within 0.02 eV of 18 r²SCAN barriers of closed-shell defects in hosts with a gap, on average, and 0.11 at worst.", "migration_barrier_eV": {"r2SCAN": 1.41, "HSE06": 1.19}, "r2SCAN_barrier_is_for_travel": "along [0 0 1]", "directions": {"about": "These are r²SCAN's as relaxed, and those by extent count from form A. Directions and planes are in the conventional cell, and stand for their equivalents, which together may span more dimensions than one path does. All but the lowest had a lighter search, and so are upper bounds.", "r2SCAN_barriers_by_extent_of_travel_eV": {"along [0 0 1]": 1.4, "in all three dimensions": 2.42}, "if_it_never_rests_on_a_host_site": {"r2SCAN_barrier_eV": 1.38, "from_a_form_whose_r2SCAN_energy_is_eV": 0.03, "which_is": "Al between the sites, with a displaced Si atom 2.8 Å from it. Nearest to the guest are 4 O at 1.67 to 1.88 Å."}}, "path": {"about": "Structures and energies here are r²SCAN's as relaxed, before the final single points, and energies count from form A. A letter stands for all of a form's copies by symmetry, and a hop may be taken either way. Up to five of the lowest forms are listed, with those on the path. Other atoms than those named may lie well off their sites.", "forms": {"A": {"r2SCAN_energy_eV": 0.0, "is": "Al on a site of Si, with a displaced Si atom 2.7 Å from it. Nearest to the guest are 2 O at 1.66 Å and 2 O at 1.87 Å."}, "B": {"r2SCAN_energy_eV": 0.03, "is": "Al between the sites, with a displaced Si atom 2.8 Å from it. Nearest to the guest are 4 O at 1.67 to 1.88 Å."}, "C": {"r2SCAN_energy_eV": 0.11, "is": "Al 0.3 Å from a site of Si, with a displaced Si atom 2.7 Å from it. Nearest to the guest are 4 O at 1.66 to 1.88 Å."}, "D": {"r2SCAN_energy_eV": 0.14, "is": "Al between the sites, with a displaced Si atom 2.7 Å from it. Nearest to the guest are 4 O at 1.67 to 1.89 Å."}, "E": {"r2SCAN_energy_eV": 0.33, "is": "Al between the sites. Nearest to the guest are 1 O at 1.67 Å and 2 O at 1.92 to 1.94 Å."}, "F": {"r2SCAN_energy_eV": 1.37, "is": "Al between the sites. Nearest to the guest are 2 O at 1.99 to 2.03 Å."}}, "hops": [{"hop": 1, "between": ["F", "F"], "largest_moves": "Al by 1.7 Å", "r2SCAN_energies_along_it_eV": [1.37, 1.38, 1.4, 1.4, 1.39, 1.37], "is_the_highest": true}], "a_sequence_of_hops_that_repeats": [1], "at_the_highest_saddle": "Nearest to the guest are 2 O at 2.13 Å and 2 O at 2.50 Å.", "r2SCAN_top_of_the_lowest_path_found_that_passes_through_A_as_relaxed_eV": 1.55}, "r2SCAN_as_relaxed_by_sites_in_the_supercell_eV": {"72": 1.46, "243": 1.4, "72, for the larger cell's form and saddle": 1.46}, "structures": {"about": "The cells are the host's r²SCAN ones. The atoms are those within 4.5 Å of the guest, in Å from it, as r²SCAN relaxed them. The saddle needn't lie beside the lowest form.", "space_group": "P3_221 (154)", "conventional_cell_ang": [[4.921, 0.0, 0.0], [-2.46, 4.262, 0.0], [0.0, 0.0, 5.416]], "supercell_ang": [[-7.381, 12.785, 0.0], [-7.381, -12.785, 0.0], [0.0, 8.523, 16.249]], "lowest_form": ["Al 0.00 0.00 0.00", "O -0.81 1.26 0.73", "O -0.83 -1.23 -0.76", "O 1.47 -0.72 0.91", "O 1.45 0.65 -0.99", "Si 2.71 -0.21 -0.18", "Si -0.96 -2.34 -1.90", "Si -0.99 2.39 1.84", "Si 1.64 2.15 -1.75", "Si 1.60 -2.18 1.75", "O -2.03 -1.70 2.42", "O -2.03 1.74 -2.44", "O 1.70 3.16 -0.51", "O 3.20 -1.46 -1.00", "O 1.57 -3.26 0.57", "O 0.43 -2.37 2.79", "O 0.44 2.43 -2.75", "O 0.49 -2.62 -2.57", "O 0.43 2.68 2.55", "O -2.04 1.87 2.95", "O -1.98 -1.83 -3.05", "O -1.50 -3.71 -1.23", "O -3.99 -0.57 1.13", "O -1.49 3.75 1.15", "O -4.06 0.65 -1.19", "Si -1.00 -2.21 3.55", "Si -0.98 2.25 -3.55", "O 0.98 0.65 4.18", "O 3.04 1.90 -2.47", "O 3.03 -1.98 2.43", "Si -3.48 -1.96 1.76", "Si -3.49 2.02 -1.80", "Si 1.47 2.08 3.62", "O 2.88 1.86 2.84", "O 0.99 -0.71 -4.33"], "highest_saddle": ["Al 0.00 0.00 0.00", "O -1.65 1.35 0.06", "O 1.99 -0.76 -0.05", "O 0.34 2.04 -1.41", "O 1.59 1.31 1.41", "O 0.64 -1.62 -2.16", "O -1.72 -0.26 2.16", "Si 1.69 -2.09 -1.02", "Si -2.65 0.42 1.02", "Si -1.12 2.58 -0.88", "Si 2.80 0.32 0.89", "O -1.91 -2.19 -1.57", "O -0.94 -2.75 1.57", "Si -0.89 -1.74 -2.74", "Si -1.06 -1.64 2.75", "O -3.36 -0.68 0.12", "O 1.09 -3.25 -0.11", "O -1.38 -0.32 -3.34", "O 0.42 -1.35 3.34", "Si 1.40 2.49 -2.61", "Si 1.46 2.46 2.61", "O -0.99 3.83 0.09", "O 3.81 1.06 -0.08", "Si -3.37 -1.90 -0.96", "Si 0.04 -3.87 0.96", "O -2.03 2.87 -2.15", "O 3.50 -0.32 2.16", "O 1.47 1.33 -3.72", "O 0.42 1.93 3.73", "O 3.10 -2.47 -1.67", "O -3.69 1.44 1.68", "O 2.84 2.70 -1.93", "O 0.92 3.80 1.93"]}, "warnings_in_any_run_including_those_set_aside": {"cutoff_below_recommended": "The cutoff of 420 eV is below the recommended 500 eV.", "neb_end_point": "The last end point has a residual force of 7.22 eV/Å, so the barrier from this end point is underestimated.", "barrier_in_doubt": "The path is highest at an end point, so it has no barrier, to the accuracy of force_tolerance.", "lost_moment": "An atom or the cell lost its initial magnetic moment."}, "run_times": ["a first look at one charge, with several r²SCAN relaxations side by side, in our DFT code (73 atoms): 119 s on 16 vCPUs (AMD EPYC).", "a stretch of the search, which is many r²SCAN relaxations and elastic bands, in our DFT code, 4 runs (73 to 244 atoms): 5,857 to 6,757 s each on 16 vCPUs (AMD EPYC).", "r²SCAN single point, in our DFT code, 2 runs (73 atoms): 11 to 13 s each on 16 vCPUs (AMD EPYC).", "r²SCAN single point, at the higher cutoff and on the finer mesh, in our DFT code, 8 runs (244 atoms): 38 to 58 s each on 16 vCPUs (AMD EPYC).", "relaxations in r²SCAN and then in HSE06, in our DFT code, 3 runs (73 atoms): 56 to 118 s each on 16 vCPUs (AMD EPYC, Intel Xeon).", "elastic bands in r²SCAN and then in HSE06, with their ends' relaxations, in our DFT code, 5 runs (73 atoms): 251 to 556 s each on 16 vCPUs (AMD EPYC).", "HSE06 single point, in our DFT code (73 atoms): 36 s on 16 vCPUs (AMD EPYC).", "r²SCAN single points that test a closed shell against spin-polarised states, in our DFT code (244 atoms): 165 s on 16 vCPUs (AMD EPYC).", "r²SCAN and HSE06 single points that test a closed shell against spin-polarised states, in our DFT code, 2 runs (73 atoms): 113 to 136 s each on 16 vCPUs (AMD EPYC)."]}